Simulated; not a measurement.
{"step": "CF3C(O)CCO* → CC(CF3)O* + CO*", "face": "Rh(100)", "about": "Part of a network of reactions for the thermal atomic layer deposition of Rh on itself. The slab was cut from the crystal at rev-vdW-DF2's lattice (a = 3.811 Å), and is 7.6 Å thick, with its lowest 60% of atoms held. In rev-vdW-DF2 its surface energy is 14% above that of the lowest face that was tried, (111). In rev-vdW-DF2's tests of this slab with Cl, CO and an adatom, a finer k-mesh than the energies' moved an energy of adsorption by up to 0.01 eV (0.6%), a wider cell (where the site was the same) by 0.007 eV (0.4%), and more held layers by 0.02 eV (1.1%), where the percentages are of those energies' mean size.", "method": "Plane-wave PAW DFT in our DFT code. rev-vdW-DF2 made the structures and vibrations, from starts that learned potentials proposed, and r²SCAN+rVV10, optB88-vdW and RPBE are single points on those structures. optB88-vdW is close kin to rev-vdW-DF2, so their agreement shows little, and RPBE has no dispersion, so it binds large fragments too weakly. A star marks what is adsorbed. Each fragment is alone in its cell on a clean face, where a film that grows is crowded and rough. Energies are electronic, with no zero-point energy unless they say so. The slab is Rh80, with its lowest 48 atoms held, in a cell of 1.16 nm² by 25 Å, with a dipole correction. Its k-mesh is 2×2 shifted for structures and 3×3 for energies, which are extrapolated from a Gaussian smearing of 0.2 eV. Each energy had a search for lower electronic states. rev-vdW-DF2's also tested for a magnet, and the other methods have spin only where it found one. Wavenumbers are with the slab held still, so by the reduced mass the stretch of a bond to one of its atoms is too low, by up to about half where that atom is much the lighter. Reactants and products are each at their lowest found, and apart, from runs that aren't among those timed here. Atoms count as bonded within 1.22 times the sum of their covalent radii plus 0.1 Å, and hollows of different stacking aren't told apart.", "search": "The learned potential PET-MAD began 18 scans and 40 guesses with the bonds half made, and refined the lowest, which it also tried at 24 other places. Another learned potential climbed from 32 copies of the lowest tops. DFT tried 4 of the lowest paths, and a lower one may exist. Moves between sites and conformers are taken to be faster than the step. One calculator jumped between all these structures, which is the likely cause of any warning on its trajectory's energy.", "known_errors": ["Against 15 barriers of small molecules on Ru, Rh, Ir and NiAl, derived from measurements (three are those of functionals that match molecular beams, one of them RPBE), the mean absolute error was 0.41 eV (46% of the mean size) in rev-vdW-DF2, 0.50 (55%) in r²SCAN+rVV10, 0.35 (39%) in optB88-vdW and 0.16 (18%) in RPBE. On average rev-vdW-DF2 put the 7 from the gas 0.56 eV (77%) too low, the 5 splittings on the surface 0.29 eV (31%) too low and the 3 recombinations 0.28 eV (22%) too high. In rev-vdW-DF2, 29 differences between them of over 0.2 eV (0.87 on average) were 58% off, and 86% had the right sign. So rev-vdW-DF2 missed our pass mark (0.2 eV and 25%, with differences under 50% off and 85% right in sign). RPBE met it. Trends between faces are barely tested. No measured case had a halogen, a precursor or a large ligand, or was on Mo or a silicide.", "A random 162 steps were searched again on PET-MAD alone, about three times as hard and from another seed. In rev-vdW-DF2 its top was over 0.1 eV lower (about 14% of a typical barrier) in 24, and that much higher in 11. Only 10 of the lower ones were converged saddles that lead to the products, and those were at most 0.5 eV lower.", "As a test of the program alone, VASP made r²SCAN+rVV10 single points on the same structures for 1099 steps of smaller fragments without spin. Its barriers differed from our DFT code's by a mean 0.004 eV (0.6% of their mean size), and by at most 0.03."], "outcome": "The top is a saddle that was converged on DFT's forces, with a negative curvature along its mode. DFT relaxations from its two sides gave the structures before and after it. Those could stop at 0.05 eV/Å, so either may be a shelf and no true minimum.", "top_above_the_reactants_eV": {"rev-vdW-DF2": 0.54, "r²SCAN+rVV10": 0.53, "optB88-vdW": 0.53, "RPBE": 0.52, "range": "0.02 eV, 4% of their mean size (0.01 eV without RPBE)"}, "reaction_energy_eV": {"rev-vdW-DF2": -0.71, "r²SCAN+rVV10": -0.74, "optB88-vdW": -0.69, "RPBE": -0.97, "range": "0.28 eV, 36% of their mean size (0.05 eV without RPBE)", "signs": "agree"}, "rates": {"about": "By transition-state theory, at kT/h over the highest in free energy of the top and the two sides, with no tunnelling, diffusion or count of equivalent paths. Where two fragments meet, a constant is per site, and is to be multiplied by both coverages. The adsorbate's atoms vibrate harmonically on a rigid slab, with imaginary modes and those under 50 cm⁻¹ raised to that, which understates the entropy of what is loosely bound.", "°C": [200, 300, 400], "forward": {"rev-vdW-DF2_zero_point_change_to_the_top_eV": -0.06, "rev-vdW-DF2_prefactor_over_the_top_at_300_°C_per_s": "9.4e+12", "log10_rate_constant_per_s": {"rev-vdW-DF2": [7.8, 8.7, 9.4], "r²SCAN+rVV10": [7.8, 8.8, 9.4], "optB88-vdW": [7.8, 8.8, 9.4], "RPBE": [7.9, 8.9, 9.5], "range": [0.1, 0.2, 0.1], "range_without_RPBE": [0.0, 0.1, 0.0]}}, "backward": {"rev-vdW-DF2_zero_point_change_to_the_top_eV": -0.01, "rev-vdW-DF2_prefactor_over_the_top_at_300_°C_per_s": "1.2e+12", "log10_rate_constant_per_s": {"rev-vdW-DF2": [-1.0, 1.3, 2.9], "r²SCAN+rVV10": [-1.4, 1.0, 2.6], "optB88-vdW": [-0.8, 1.4, 3.0], "RPBE": [-3.6, -0.9, 1.1], "range": [2.8, 2.3, 1.9], "range_without_RPBE": [0.6, 0.4, 0.4]}}}, "in_rev-vdW-DF2": {"apart": {"CF3C(O)CCO*": "C to 2 Rh (×2); C to 1 Rh; O to 2 Rh", "CC(CF3)O*": "C to 4 Rh; C to 1 Rh; O to 1 Rh", "CO*": "C to 2 Rh"}, "along_the_path": {"before": {"eV_against_the_top_on_the_structures_mesh": -0.51, "parting_C2–C3_Å": 1.47, "bonded": "C to 2 Rh (×2); C to 1 Rh; O to 2 Rh"}, "top": {"eV_against_the_top_on_the_structures_mesh": 0.0, "parting_C2–C3_Å": 1.95, "bonded": "C to 2 Rh (×2); C to 1 Rh; O to 2 Rh"}, "after": {"eV_against_the_top_on_the_structures_mesh": -1.22, "parting_C2–C3_Å": 3.97, "bonded": "C to 2 Rh; C to 4 Rh; C to 1 Rh; O to 1 Rh"}}, "at_the_top": {"bonds_to_the_slab_Å": {"C2–Rh(s)": [2.1, 2.14], "C3–Rh(s)": [1.91, 1.98], "C4–Rh(s)": [2.24], "O5–Rh(s)": [2.1, 2.23]}, "own_bonds_Å": {"O1–C2": 1.19, "C3–C4": 1.43, "C4–O5": 1.36, "C4–C6": 1.53, "C6–F7": 1.35, "C6–F8": 1.35, "C6–F9": 1.35}, "bader_charge_e": -0.98, "bader_charges_e": {"O1": -1.04, "C2": 0.82, "C3": -0.25, "C4": 0.53, "O5": -0.96, "C6": 1.78, "F7": -0.61, "F8": -0.63, "F9": -0.63}, "work_function_eV": {"clean": 5.37, "with_it": 5.92}, "d_band_centre_of_the_bonded_atoms_when_clean_eV": -1.69, "largest_move_of_a_slab_atom_Å": 0.15, "wavenumbers_cm-1": "494i 45 52 64 130 136 159 195 218 249 277 331 356 433 470 510 546 614 626 660 771 1038 1080 1107 1157 1283 1697", "structure_Å": "O1 0.00 0.00 2.74; C2 0.02 -0.31 1.59; C3 -0.08 -2.24 1.34; C4 0.58 -3.36 1.92; O5 0.15 -4.62 1.66; C6 1.44 -3.28 3.18; F7 0.66 -3.45 4.28; F8 2.06 -2.09 3.30; F9 2.38 -4.26 3.20; Rh(s) -1.33 0.33 0.07; Rh(s) 1.33 0.31 0.07; Rh(s) -1.48 -2.33 0.04; Rh(s) 1.46 -2.38 0.11; Rh(s) -1.36 -5.04 0.08; Rh(s) 1.43 -5.09 0.06"}}, "run_times": ["a search for a fragment's poses with the learned potential PET-MAD (89 atoms): 1,497 s on 16 vCPUs (Intel Xeon).", "a search for a step's saddles with the learned potential PET-MAD (89 atoms): 1,204 s on 16 vCPUs (AMD EPYC).", "rev-vdW-DF2 search for a saddle and its ends in our DFT code, with the learned potential PET-MAD choosing the steps, 2 runs (89 atoms): 947 to 1,102 s each on 16 vCPUs (AMD EPYC).", "rev-vdW-DF2 relaxation of a slab in our DFT code (80 atoms): 67 s on 16 vCPUs (Intel Xeon).", "rev-vdW-DF2 single point on a slab in our DFT code, with a search for lower electronic states, 3 runs (80 to 89 atoms): 36 to 1,193 s each on 16 vCPUs (AMD EPYC, Intel Xeon).", "r²SCAN+rVV10 single point on a slab in our DFT code, with a search for lower electronic states, 2 runs (80 to 89 atoms): 157 to 449 s each on 16 vCPUs (AMD EPYC, Intel Xeon).", "optB88-vdW single point on a slab in our DFT code, with a search for lower electronic states, 2 runs (80 to 89 atoms): 129 to 136 s each on 16 vCPUs (AMD EPYC, Intel Xeon).", "RPBE single point on a slab in our DFT code, with a search for lower electronic states, 2 runs (80 to 89 atoms): 105 to 153 s each on 16 vCPUs (Intel Xeon).", "searches for saddles and their ends with a learned potential, and not DFT (89 atoms): 34 s on one shared H100.", "rev-vdW-DF2 force constants of an adsorbate by finite differences in our DFT code, 2 runs (89 atoms): 641 to 760 s each on 16 vCPUs (AMD EPYC)."]}